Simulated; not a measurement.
{"reaction": "VCl3(NHMe) → VCl3 + NHMe", "what": "Loss of NHMe from trichloro(methylamido)vanadium as a radical, in the gas", "ligands": {"NHMe": "methylamido"}, "about": "Each species is calculated as one uncharged molecule in vacuum, in its lowest form found, whatever its form in a real solid, liquid or vapour. Molecules are chosen to fill series, and some have never been made.", "series": ["Loss of NHMe from MCl3(NHMe) as a radical, in the gas", "Loss of X from VCl3X as a radical, in the gas"], "method": {"program": "The DFT code, in Gaussian basis sets, with all electrons and scalar relativity (X2C).", "structures": "Shapes, conformers and spins were searched with the learned potential OrbMol-v2. The lowest few of each spin were then relaxed in PBE0-D3(BJ), which also gave the harmonic vibrations. That used x2c-TZVPPall on C and H, and the energies' basis on other atoms.", "energies": "Single points on those structures, each with a search for lower electronic states, in x2c-TZVPPall (quadruple zeta from K on) with added diffuse functions, and with no counterpoise correction. Open shells are unrestricted, and so is a singlet where that lowers it. Each species has the spin that is lowest in ωB97M-V, which is the main method. ωB97M(2) is a double hybrid. Its second-order term can fail badly for a partly filled d shell, above all in the first row.", "CCSD(T)": "On restricted Hartree–Fock orbitals, in x2c-TZVPPall, plus MP2's change on going to x2c-QZVPPall with added diffuse functions. Hf to Hg instead have cc-pwCVTZ-PP and cc-pwCVQZ-PP, with core potentials. The valence is correlated, with any shells just under it, and the rest is frozen. It isn't extrapolated to a complete basis. Where CCSD(T)'s reference wasn't Hartree–Fock's lowest determinant, both runs of MP2 kept that reference, by maximum overlap. ", "thermal_terms": "An ideal gas at 1 bar, of rigid rotors with PBE0-D3(BJ)'s unscaled harmonic vibrations. The entropy of modes under about 100 cm⁻¹ is damped by Grimme's formula. Only one conformer counts, so entropies and free energies of floppy molecules are rough. All the methods share these terms, and the spin–orbit shift.", "charges_and_bond_orders": "Intrinsic charges and spin populations come from the DFT code's own form of intrinsic atomic orbitals, and bond orders are Wiberg–Mayer indices in similar orbitals.", "spin_orbit_coupling": "Only degenerate radicals' first-order lowering is counted, from their PBE0 orbitals, or for a free atom from the DFT code's built-in PBE atom."}, "check_against_measurements": "This reaction counts as unchecked, as the check had too few cases like it. On 30 measured transition metals' bond enthalpies (nearly all to F, Cl or methyl, and none of them to Zr or Hf), ωB97M-V is off by a mean of 18 kJ/mol (4.8%), and passes the marks that were set beforehand.", "check_of_the_search": "Of 139 random reactions that were searched again, with 2.5 times the effort and other random starts, 0 of 263 species and 2 of 32 saddles came out over 4 kJ/mol lower. The largest fall in a barrier was 41 kJ/mol (13%). The reaction enthalpies moved by a mean of 0.1 kJ/mol (0.04%). That leaves out 1 whose repeat hadn't ended.", "doubts": ["Some of these results are doubtful; see the notes after them."], "products_less_reactants": {"enthalpy_at_298_K_kJ_per_mol": {"ωB97M-V": 257.2, "PBE0-D3(BJ)": 267.7, "r²SCAN-D4": 295.3, "ωB97M(2)": 304.4, "CCSD(T)": 297.6}, "agreement": "The 5 values agree on its sign. They span 47 kJ/mol, or 18% of ωB97M-V's.", "its_parts_kJ_per_mol": {"ωB97M-V electronic energy": 269.5, "spin–orbit shift": -1.0, "PBE0-D3(BJ) zero-point energy": -14.0, "heating to 298 K": 2.7}, "PBE0-D3(BJ)_entropy_at_298_K_J_per_mol_K": 172, "ωB97M-V_Gibbs_energy_at_1_bar_kJ_per_mol": {"298 K": 206, "500 K": 170, "700 K": 134}, "D3(BJ)_dispersion's_part_of_PBE0's_value_kJ_per_mol": 13.0}, "the_broken_bond_in_PBE0-D3(BJ)": {"ligand": "NHMe", "distances_Å": {"V–N": 1.781}, "bond_order": 1.27, "relaxed_force_constant_N_per_m": 415, "ligand's_intrinsic_charge_e": -0.06, "ligand's_Bader_charge_e": -0.25, "electronic_energy_to_part_the_unrelaxed_fragments_kJ_per_mol": 304, "their_relaxation_afterwards_kJ_per_mol": {"the rest": -19, "the ligand": -5}}, "ceilings_on_the_rate": {"method": "A rough ceiling, as no path was searched: the equilibrium constant, times the rate at which the two products would rejoin if every collision of hard spheres 5 Å across did so, and at most kT/h. A barrier to rejoining, a change of spin or the need to line up makes the real rate lower, perhaps by powers of ten. It's the forward rate alone, in the high-pressure limit, so a small molecule at a reactor's pressure can be far slower, and a surface far faster. The rates aren't checked against measurements, and an error of 10 kJ/mol changes one 8-fold at 300 °C. The methods share their entropies, whose error can be tenfold too, and isn't in the spread.", "200 °C": {"log10_of_the_rate_per_s": {"ωB97M-V": -9.4, "PBE0-D3(BJ)": -10.6, "r²SCAN-D4": -13.6, "ωB97M(2)": -14.6, "CCSD(T)": -13.9}, "spread_across_methods_in_powers_of_ten": 5.2, "in_ωB97M-V": {"set_by": "the products' parting", "ΔH_kJ_per_mol": 256, "log10_of_the_prefactor_of_exp(−ΔH/RT)_per_s": 18.8}}, "300 °C": {"log10_of_the_rate_per_s": {"ωB97M-V": -4.5, "PBE0-D3(BJ)": -5.4, "r²SCAN-D4": -7.9, "ωB97M(2)": -8.8, "CCSD(T)": -8.1}, "spread_across_methods_in_powers_of_ten": 4.3, "in_ωB97M-V": {"set_by": "the products' parting", "ΔH_kJ_per_mol": 255, "log10_of_the_prefactor_of_exp(−ΔH/RT)_per_s": 18.8}}, "400 °C": {"log10_of_the_rate_per_s": {"ωB97M-V": -1.0, "PBE0-D3(BJ)": -1.8, "r²SCAN-D4": -4.0, "ωB97M(2)": -4.7, "CCSD(T)": -4.1}, "spread_across_methods_in_powers_of_ten": 3.7, "in_ωB97M-V": {"set_by": "the products' parting", "ΔH_kJ_per_mol": 253, "log10_of_the_prefactor_of_exp(−ΔH/RT)_per_s": 18.7}}}, "species": [{"species": "VCl3(NHMe)", "name": "trichloro(methylamido)vanadium", "formula": "CH4Cl3NV", "spin": "doublet", "⟨S²⟩_in_ωB97M-V": 0.78, "starts_relaxed": {"by the learned potential": 16, "by DFT, until clearly higher": 1}, "in_PBE0-D3(BJ)": {"bonds_to_the_centre": [{"ligand": "Cl", "count": 3, "distances_Å": {"V–Cl": 2.158}, "bond_order": 0.92, "relaxed_force_constant_N_per_m": 248, "ligand's_intrinsic_charge_e": -0.39}, {"ligand": "NHMe", "count": 1, "distances_Å": {"V–N": 1.781}, "bond_order": 1.27, "relaxed_force_constant_N_per_m": 415, "ligand's_intrinsic_charge_e": -0.06}], "angles_degrees": {"Cl–V–Cl": [112, 115], "Cl–V–N": [105, 106]}, "centre's_charge_e": {"intrinsic": 1.2, "Bader": 1.89}, "centre's_intrinsic_spin_population": 1.14, "dipole_moment_D": 3.79, "highest_filled_level_eV": -7.53, "orbital_gap_eV": 3.83, "zero_point_energy_kJ_per_mol": 152.3, "entropy_at_298_K_J_per_mol_K": 414, "strongest_harmonic_infrared_bands_[cm⁻¹,km/mol]": [[483, 139], [526, 181], [688, 50], [1126, 39], [3558, 58]], "atoms_Å": "V 0.000 0.000 0.000; Cl -1.522 0.355 1.487; Cl 0.016 -1.987 -0.840; Cl 0.021 1.522 -1.523; C 2.020 -0.608 1.959; N 1.557 0.181 0.845; H 2.213 0.026 2.830; H 2.939 -1.144 1.703; H 1.266 -1.344 2.237; H 2.209 0.892 0.533"}}, {"species": "VCl3", "name": "vanadium trichloride", "formula": "Cl3V", "spin": "triplet", "⟨S²⟩_in_ωB97M-V": 2.016, "spins_tried": ["singlet", "triplet"], "electronic_energies_of_other_low_spins_over_this_one_kJ_per_mol": {"broken-symmetry singlet (a mixture of spins, with ⟨S²⟩ = 0.93 in ωB97M-V)": {"ωB97M-V": 37.4, "PBE0-D3(BJ)": 37.2, "r²SCAN-D4": 33.5, "ωB97M(2)": 37.1}}, "starts_relaxed": {"by the learned potential": 22, "by DFT, until clearly higher": 10}, "in_PBE0-D3(BJ)": {"bonds_to_the_centre": [{"ligand": "Cl", "count": 1, "distances_Å": {"V–Cl": 2.143}, "bond_order": 0.99, "relaxed_force_constant_N_per_m": 260, "ligand's_intrinsic_charge_e": -0.38}, {"ligand": "Cl", "count": 2, "distances_Å": {"V–Cl": 2.154}, "bond_order": 0.94, "relaxed_force_constant_N_per_m": 244, "ligand's_intrinsic_charge_e": -0.4}], "angles_degrees": {"Cl–V–Cl": [114, 123]}, "centre's_charge_e": {"intrinsic": 1.19, "Bader": 1.69}, "centre's_intrinsic_spin_population": 2.1, "dipole_moment_D": 0.61, "highest_filled_level_eV": -7.94, "orbital_gap_eV": 3.92, "zero_point_energy_kJ_per_mol": 9.8, "entropy_at_298_K_J_per_mol_K": 342, "strongest_harmonic_infrared_bands_[cm⁻¹,km/mol]": [[457, 253], [515, 155]], "atoms_Å": "V 0.000 0.000 0.000; Cl -0.416 1.037 -1.829; Cl -1.446 -0.212 1.583; Cl 1.902 -0.922 0.418"}}, {"species": "NHMe", "name": "methylaminyl radical", "formula": "CH4N", "smiles": "C[NH]", "spin": "doublet", "⟨S²⟩_in_ωB97M-V": 0.754}], "notes_on_the_results": {"doubts": ["ωB97M-V's reaction energy is 40 kJ/mol below CCSD(T)'s 310 (both electronic), so the main value is unsure.", "The DFT code warned of VCl3 in CCSD(T) (reference not lowest), so that method's value is less sure."]}, "run_times": ["search over shapes, conformers and spins, with the learned potential OrbMol-v2, 3 runs (4 to 10 atoms): 15 to 20 s each on 4 vCPUs (AMD EPYC).", "PBE0-D3(BJ) relaxations and vibrations, in the DFT code, 3 runs (4 to 10 atoms): 23 to 1,504 s each on 4 vCPUs (AMD EPYC).", "single points in four functionals, with PBE0's charges and bond orders, in the DFT code, 4 runs (4 to 10 atoms): 20 to 263 s each on 4 vCPUs (AMD EPYC).", "CCSD(T) in a triple-zeta basis, and MP2 in a quadruple-zeta one, in the DFT code (10 atoms): 952 s on 16 vCPUs (AMD EPYC).", "CCSD(T) in a triple-zeta basis, and MP2 in a quadruple-zeta one, in the DFT code, 2 runs (4 atoms): 138 to 175 s each on 8 vCPUs (AMD EPYC).", "CCSD(T) in a triple-zeta basis, and MP2 in a quadruple-zeta one, in the DFT code (6 atoms): 11 s on 4 vCPUs (AMD EPYC).", "PBE0-D3(BJ) single points of the two unrelaxed fragments, in the DFT code (4 atoms): 23 s on 4 vCPUs (AMD EPYC)."]}